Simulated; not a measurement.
{"formula": "LaTaN3", "space_group": "C2/m", "property": "spin–orbit splittings at the band edges", "method": {"name": "r²SCAN with spin–orbit coupling", "program": "dft", "known_error": "In our tests on 11 semiconductors with no atom heavier than tellurium, r²SCAN's split-off energies were typically 5% under the measured ones (in Carrier and Wei, arXiv:cond-mat/0403409), while its gaps are usually too narrow, and its spin splittings have had only one test against measurement (Sakano et al., arXiv:1205.3005)."}, "notes": ["The bands, and so the gap, were made self-consistent with spin–orbit coupling, with no atom moved.", "The crystal has an inversion, which with time reversal keeps every level twofold, so no band's spins are split.", "Coordinates of k are in the reciprocal axes of the conventional cell.", "The remaining notes are on the crystal's structure and ground state.", "The gap in r²SCAN is typically 20 to 30% too narrow, by our tests."], "caution": "The crystal's structure or ground state is in some doubt; see the notes after the results.", "values": {"r²SCAN_gap_without_the_coupling_eV": 1.95, "r²SCAN_gap_with_the_coupling_eV": 1.95, "valence_top_at": "near k = (0.97, 0.44, 0)", "conduction_bottom_at": "near k = (0.5, 0, −0.21)", "valence_spin_splitting_meV": 0, "valence_spin_splitting_coefficient_α_eV_Å": 0, "conduction_spin_splitting_meV": 0, "conduction_spin_splitting_coefficient_α_eV_Å": 0}, "structure": {"cell": {"a": 14.783, "b": 3.755, "c": 5.989, "beta": 107.05}, "sites": [["La", "4i", 0.0903, 1, 0.2906], ["Ta", "4i", 0.3388, 1, 0.1221], ["N", "4i", 0.1906, 1, 0.0249], ["N", "4i", 0.3705, 1, 0.4495], ["N", "4i", 0.4639, 1, 0.0497]], "relaxed_in": "r²SCAN", "starting_structure": "a calculated one from the Alexandria database"}, "ground_state": {"method": "r²SCAN", "program": "dft", "energy_above_hull_meV_per_atom": 81, "magnetic_order": "none"}, "notes_on_the_results": {"notes": ["Without the coupling, neither edge is a threefold level that lies clear of the other bands, so no split-off energy is given.", "The remaining notes are on the crystal's structure and ground state.", "The crystal's relaxation began in space group P-1 with 10 atoms in the primitive cell, and ended within 0.03 Å of the higher symmetry of space group C2/m.", "Another structure of this formula, one from the Materials Project in space group P2_1/c, lies 22 meV per atom below the crystal."]}, "run_times": {"this_property": ["r²SCAN+SOC single point with band energies (10 atoms, 60 k-points, with a search for the band edges over many further k-points): 6 s on 16 vCPUs (AMD EPYC)."]}}